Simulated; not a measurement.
{"series": "Ions by the loss of Cl from CrOClₙ, in the gas", "what_changes": "the number of Cl ligands, n", "about": "These values are gathered from the members' own records, and the series may have further members that aren't given here. A pair of members is compared in the methods that have both. The methods disagree on it if two put it in opposite orders, each by more than any stated margin, and it's otherwise too close to tell if one is within that margin. Signs are counted likewise. A percentage is null where the mean size is within the margin. Agreement between methods doesn't show that they're right.", "quantities": [{"quantity": "the threshold at 0 K of dissociative attachment, with the electron on what is lost, in eV", "methods_and_checks": ["A threshold is the least energy that an electron has to bring for the parts at rest, with no barrier or resonance calculated, and a negative one means that the step gives out energy. Single points in PySCF, in a triple-zeta basis with diffuse functions (quadruple zeta for CCSD(T)), on ωB97X-D3(BJ) structures, with a shared spin–orbit shift and, unless the value is vertical, zero-point energy. A member may never have been made. Each ion has the lowest form that any start reached. Other isomers weren't searched for, and may lie lower. Thresholds of attachment aren't checked against measurements."], "members": [{"member": "e⁻ + CrOCl → CrO + Cl⁻", "note": "In the reference determinant of B2GP-PLYP-D3(BJ), CrOCl is a mixture of spins (⟨S²⟩ is 4.22, against 3.75 for a pure quartet), which makes B2GP-PLYP-D3(BJ) less sure. In the reference determinant of B2GP-PLYP-D3(BJ), CrO is a mixture of spins (⟨S²⟩ is 6.56, against 6.00 for a pure quintet), which makes B2GP-PLYP-D3(BJ) less sure.", "ωB97M-V": 0.76, "PBE0-D3(BJ)": 0.73, "r²SCAN-D4": 0.83, "B2GP-PLYP-D3(BJ)": 0.93, "CCSD(T)": 0.98}, {"member": "e⁻ + CrOCl2 → CrOCl + Cl⁻", "note": "In the reference determinant of B2GP-PLYP-D3(BJ), CrOCl2 is a mixture of spins (⟨S²⟩ is 2.37, against 2.00 for a pure triplet), which makes B2GP-PLYP-D3(BJ) less sure. In the reference determinant of B2GP-PLYP-D3(BJ), CrOCl is a mixture of spins (⟨S²⟩ is 4.22, against 3.75 for a pure quartet), which makes B2GP-PLYP-D3(BJ) less sure.", "ωB97M-V": -0.04, "PBE0-D3(BJ)": 0.06, "r²SCAN-D4": 0.28, "B2GP-PLYP-D3(BJ)": 0.49, "CCSD(T)": 0.22}, {"member": "e⁻ + CrOCl3 → CrOCl2 + Cl⁻", "note": "ωB97M-V is 0.43 eV from CCSD(T) for this value, so the main value is unsure. CCSD(T) is unsure, since its triples move it by 0.83 eV for this value. Its own record has more doubts.", "ωB97M-V": -1.6, "PBE0-D3(BJ)": -1.37, "r²SCAN-D4": -0.84, "B2GP-PLYP-D3(BJ)": -1.63, "CCSD(T)": -1.17}, {"member": "e⁻ + CrOCl4 → CrOCl3 + Cl⁻", "note": "In ωB97M-V, CrOCl4 is a mixture of spins (⟨S²⟩ is 1.04, against 0.00 for a pure singlet), and no energy is corrected for that. In the reference determinant of B2GP-PLYP-D3(BJ), CrOCl3 is a mixture of spins (⟨S²⟩ is 1.31, against 0.75 for a pure doublet), which makes B2GP-PLYP-D3(BJ) less sure.", "ωB97M-V": -3.03, "PBE0-D3(BJ)": -2.82, "r²SCAN-D4": -2.8, "B2GP-PLYP-D3(BJ)": -2.22, "CCSD(T)": -3.05}], "agreement": {"margin": 0.05, "all methods": {"on_each_member's_sign": {"agree": 3, "disagree": 0, "too_close_to_tell": 1}, "on_each_pair's_order": {"agree": 6, "disagree": 0}}, "PBE0-D3(BJ) against ωB97M-V": {"on_each_member's_sign": {"agree": 3, "disagree": 0, "too_close_to_tell": 1}, "on_each_pair's_order": {"agree": 6, "disagree": 0}, "mean_difference": 0.127, "mean_absolute_difference_as_percent_of_the_mean_size": 10.5, "mean_absolute_difference_in_changes_between_members_as_percent_of_their_mean_size": 6.9}, "r²SCAN-D4 against ωB97M-V": {"on_each_member's_sign": {"agree": 3, "disagree": 0, "too_close_to_tell": 1}, "on_each_pair's_order": {"agree": 6, "disagree": 0}, "mean_difference": 0.345, "mean_absolute_difference_as_percent_of_the_mean_size": 25.4, "mean_absolute_difference_in_changes_between_members_as_percent_of_their_mean_size": 16.7}, "B2GP-PLYP-D3(BJ) against ωB97M-V": {"on_each_member's_sign": {"agree": 3, "disagree": 0, "too_close_to_tell": 1}, "on_each_pair's_order": {"agree": 6, "disagree": 0}, "mean_difference": 0.37, "mean_absolute_difference_as_percent_of_the_mean_size": 28.4, "mean_absolute_difference_in_changes_between_members_as_percent_of_their_mean_size": 22.3}, "CCSD(T) against ωB97M-V": {"on_each_member's_sign": {"agree": 3, "disagree": 0, "too_close_to_tell": 1}, "on_each_pair's_order": {"agree": 6, "disagree": 0}, "mean_difference": 0.223, "mean_absolute_difference_as_percent_of_the_mean_size": 17.1, "mean_absolute_difference_in_changes_between_members_as_percent_of_their_mean_size": 10.8}}}, {"quantity": "the threshold at 0 K of dissociative ionisation, in eV", "methods_and_checks": ["A threshold is the least energy that an electron has to bring for the parts at rest, with no barrier or resonance calculated, and a negative one means that the step gives out energy. Single points in PySCF, in a triple-zeta basis with diffuse functions (quadruple zeta for CCSD(T)), on ωB97X-D3(BJ) structures, with a shared spin–orbit shift and, unless the value is vertical, zero-point energy. A member may never have been made. Each ion has the lowest form that any start reached. Other isomers weren't searched for, and may lie lower. The check that follows covers only the members that are marked as within it. On 16 measured thresholds of dissociative ionisation (of halomethanes, three hydrides and three carbonyls), ωB97M-V is off by a mean of 0.25 eV (2.1%), which passes the limit of 3% that was set beforehand, as do its trends."], "members": [{"member": "e⁻ + CrOCl → CrO⁺ + Cl + 2 e⁻", "note": "In the reference determinant of B2GP-PLYP-D3(BJ), CrOCl is a mixture of spins (⟨S²⟩ is 4.22, against 3.75 for a pure quartet), which makes B2GP-PLYP-D3(BJ) less sure. In the reference determinant of CCSD(T), CrO⁺ is a mixture of spins (⟨S²⟩ is 4.21, against 3.75 for a pure quartet), which makes CCSD(T) and B2GP-PLYP-D3(BJ) less sure.", "ωB97M-V": 12.36, "PBE0-D3(BJ)": 12.48, "r²SCAN-D4": 12.82, "B2GP-PLYP-D3(BJ)": 12.66, "CCSD(T)": 12.61}, {"member": "e⁻ + CrOCl2 → CrOCl⁺ + Cl + 2 e⁻", "note": "The methods disagree on the spin of CrOCl⁺: the singlet is lower in B2GP-PLYP-D3(BJ), by up to 0.48 eV. The relaxed CrOCl⁺ is taken as the triplet in every method. In the reference determinant of B2GP-PLYP-D3(BJ), CrOCl2 is a mixture of spins (⟨S²⟩ is 2.37, against 2.00 for a pure triplet), which makes B2GP-PLYP-D3(BJ) less sure. Its own record has more doubts.", "ωB97M-V": 12.83, "PBE0-D3(BJ)": 12.86, "r²SCAN-D4": 13.01, "B2GP-PLYP-D3(BJ)": 13.14, "CCSD(T)": 12.9}, {"member": "e⁻ + CrOCl3 → CrOCl2⁺ + Cl + 2 e⁻", "note": "In the reference determinant of B2GP-PLYP-D3(BJ), CrOCl3 is a mixture of spins (⟨S²⟩ is 1.31, against 0.75 for a pure doublet), which makes B2GP-PLYP-D3(BJ) less sure. In the reference determinant of CCSD(T), CrOCl2⁺ is a mixture of spins (⟨S²⟩ is 1.06, against 0.75 for a pure doublet), which makes CCSD(T) and B2GP-PLYP-D3(BJ) less sure.", "ωB97M-V": 12.7, "PBE0-D3(BJ)": 12.71, "r²SCAN-D4": 12.77, "B2GP-PLYP-D3(BJ)": 12.66, "CCSD(T)": 12.74}, {"member": "e⁻ + CrOCl4 → CrOCl3⁺ + Cl + 2 e⁻", "note": "ωB97M-V is 0.72 eV from CCSD(T) for this value, so the main value is unsure. CCSD(T) is unsure, since its triples move it by 0.82 eV for this value. Its own record has more doubts.", "ωB97M-V": 10.89, "PBE0-D3(BJ)": 10.8, "r²SCAN-D4": 10.38, "B2GP-PLYP-D3(BJ)": 8.7, "CCSD(T)": 10.18}], "agreement": {"margin": 0.05, "all methods": {"on_each_member's_sign": {"agree": 4, "disagree": 0}, "on_each_pair's_order": {"agree": 5, "disagree": 0, "too_close_to_tell": 1}}, "PBE0-D3(BJ) against ωB97M-V": {"on_each_member's_sign": {"agree": 4, "disagree": 0}, "on_each_pair's_order": {"agree": 6, "disagree": 0}, "mean_difference": 0.0175, "mean_absolute_difference_as_percent_of_the_mean_size": 0.5, "mean_absolute_difference_in_changes_between_members_as_percent_of_their_mean_size": 10.6}, "r²SCAN-D4 against ωB97M-V": {"on_each_member's_sign": {"agree": 4, "disagree": 0}, "on_each_pair's_order": {"agree": 5, "disagree": 0, "too_close_to_tell": 1}, "mean_difference": 0.05, "mean_absolute_difference_as_percent_of_the_mean_size": 2.5, "mean_absolute_difference_in_changes_between_members_as_percent_of_their_mean_size": 49.0}, "B2GP-PLYP-D3(BJ) against ωB97M-V": {"on_each_member's_sign": {"agree": 4, "disagree": 0}, "on_each_pair's_order": {"agree": 5, "disagree": 0, "too_close_to_tell": 1}, "mean_difference": -0.405, "mean_absolute_difference_as_percent_of_the_mean_size": 5.8, "mean_absolute_difference_in_changes_between_members_as_percent_of_their_mean_size": 127.3}, "CCSD(T) against ωB97M-V": {"on_each_member's_sign": {"agree": 4, "disagree": 0}, "on_each_pair's_order": {"agree": 6, "disagree": 0}, "mean_difference": -0.0875, "mean_absolute_difference_as_percent_of_the_mean_size": 2.2, "mean_absolute_difference_in_changes_between_members_as_percent_of_their_mean_size": 47.2}}}, {"quantity": "the threshold at 0 K of dissociative attachment, with the electron on what remains, in eV", "methods_and_checks": ["A threshold is the least energy that an electron has to bring for the parts at rest, with no barrier or resonance calculated, and a negative one means that the step gives out energy. Single points in PySCF, in a triple-zeta basis with diffuse functions (quadruple zeta for CCSD(T)), on ωB97X-D3(BJ) structures, with a shared spin–orbit shift and, unless the value is vertical, zero-point energy. A member may never have been made. Each ion has the lowest form that any start reached. Other isomers weren't searched for, and may lie lower. Thresholds of attachment aren't checked against measurements."], "members": [{"member": "e⁻ + CrOCl → CrO⁻ + Cl", "note": "The methods disagree on the spin of CrO⁻: the quartet is lower in ωB97M-V, by up to 0.02 eV. The relaxed CrO⁻ is taken as the sextet in every method. In the reference determinant of B2GP-PLYP-D3(BJ), CrOCl is a mixture of spins (⟨S²⟩ is 4.22, against 3.75 for a pure quartet), which makes B2GP-PLYP-D3(BJ) less sure.", "ωB97M-V": 3.18, "PBE0-D3(BJ)": 3.1, "r²SCAN-D4": 3.15, "B2GP-PLYP-D3(BJ)": 2.96, "CCSD(T)": 3.35}, {"member": "e⁻ + CrOCl2 → CrOCl⁻ + Cl", "note": "CCSD(T) is unsure, since its triples move it by 0.78 eV for this value. In the reference determinant of B2GP-PLYP-D3(BJ), CrOCl2 is a mixture of spins (⟨S²⟩ is 2.37, against 2.00 for a pure triplet), which makes B2GP-PLYP-D3(BJ) less sure.", "ωB97M-V": 1.6, "PBE0-D3(BJ)": 1.66, "r²SCAN-D4": 2.02, "B2GP-PLYP-D3(BJ)": 1.81, "CCSD(T)": 1.94}, {"member": "e⁻ + CrOCl3 → CrOCl2⁻ + Cl", "note": "ωB97M-V is 0.67 eV from CCSD(T) for this value, so the main value is unsure. CCSD(T) is unsure, since its triples move it by 1.42 eV for this value. Its own record has more doubts.", "ωB97M-V": -1.08, "PBE0-D3(BJ)": -0.75, "r²SCAN-D4": 0.14, "B2GP-PLYP-D3(BJ)": -1.0, "CCSD(T)": -0.41}, {"member": "e⁻ + CrOCl4 → CrOCl3⁻ + Cl", "note": "CCSD(T) is unsure, since its triples move it by 0.88 eV for this value. In ωB97M-V, CrOCl4 is a mixture of spins (⟨S²⟩ is 1.04, against 0.00 for a pure singlet), and no energy is corrected for that.", "ωB97M-V": -4.06, "PBE0-D3(BJ)": -3.66, "r²SCAN-D4": -3.12, "B2GP-PLYP-D3(BJ)": -3.6, "CCSD(T)": -3.73}], "agreement": {"margin": 0.05, "all methods": {"on_each_member's_sign": {"agree": 3, "disagree": 1}, "on_each_pair's_order": {"agree": 6, "disagree": 0}}, "PBE0-D3(BJ) against ωB97M-V": {"on_each_member's_sign": {"agree": 4, "disagree": 0}, "on_each_pair's_order": {"agree": 6, "disagree": 0}, "mean_difference": 0.177, "mean_absolute_difference_as_percent_of_the_mean_size": 8.8, "mean_absolute_difference_in_changes_between_members_as_percent_of_their_mean_size": 7.0}, "r²SCAN-D4 against ωB97M-V": {"on_each_member's_sign": {"agree": 3, "disagree": 1}, "on_each_pair's_order": {"agree": 6, "disagree": 0}, "mean_difference": 0.637, "mean_absolute_difference_as_percent_of_the_mean_size": 26.3, "mean_absolute_difference_in_changes_between_members_as_percent_of_their_mean_size": 17.5}, "B2GP-PLYP-D3(BJ) against ωB97M-V": {"on_each_member's_sign": {"agree": 4, "disagree": 0}, "on_each_pair's_order": {"agree": 6, "disagree": 0}, "mean_difference": 0.132, "mean_absolute_difference_as_percent_of_the_mean_size": 9.8, "mean_absolute_difference_in_changes_between_members_as_percent_of_their_mean_size": 8.9}, "CCSD(T) against ωB97M-V": {"on_each_member's_sign": {"agree": 4, "disagree": 0}, "on_each_pair's_order": {"agree": 6, "disagree": 0}, "mean_difference": 0.377, "mean_absolute_difference_as_percent_of_the_mean_size": 15.2, "mean_absolute_difference_in_changes_between_members_as_percent_of_their_mean_size": 6.2}}}]}